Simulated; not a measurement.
{"formula": "Pt2Ge5", "space_group": "C2/c", "property": "optical response and colour of a metal", "method": {"name": "r²SCAN", "program": "dft", "known_error": "In our tests on 21 metals, its reflectance near 633 nm missed the measured one by 4 percentage points in the median, but by 19 to 28 in copper, TiN and AuAl₂, and in an earlier test by 38 in VN."}, "notes": ["The spectrum is that of independent particles, without local fields or spin–orbit coupling. The free electrons' damping isn't calculated, but taken as 0.1 eV. The transitions between bands are smeared by 0.1 eV, and their lifetimes, which would smooth peaks and dips, are left out.", "A reflectance is a flat surface's at normal incidence, and the colour is that of its mirror reflection in daylight. They and ε are means over polarisations. The film is free-standing and has that mean ε, and the sunlight is AM1.5G. The sphere is far smaller than the wavelength, and a value for a range is a mean over photon energy.", "The lowest plasmon is taken as the first energy at which ε₁ rises through zero with an ε₂ under 2, or under 5 if that zero is sharp. The strongest peak of energy loss can lie far higher. Over 8 eV ε₁ often grazes zero, so the plasmon can be many eV wide, and another zero could have counted. Its energy hasn't been tested against measurement."], "values": {"unscreened_plasma_energy_of_free_electrons_eV": 3.43, "least_unscreened_plasma_energy_over_polarisations_eV": 2.23, "polarisation_of_plasmon_and_onset": "in the direction in which the crystal conducts best", "lowest_plasmon_eV": 18.14, "interband_onset_eV": null, "reflectance_percent": {"450 nm": 57, "550 nm": 58, "633 nm": 59, "650 nm": 58}, "permittivity_at_633_nm": {"ε1": 6.5, "ε2": 33}, "interband_ε2": {"0.5 eV": 58, "0.75 eV": 45, "1 eV": 38, "1.25 eV": 32, "1.5 eV": 32, "2 eV": 33, "3 eV": 23, "5 eV": 11}, "colour_CIELAB": {"L*": 81, "a*": 1, "b*": 1, "C*": 2}, "sunlight_absorbed_by_an_opaque_piece_percent": 41, "daylight_through_a_10_nm_film_percent": 15, "width_of_hyperbolic_range_eV": 0.0, "absorption_of_a_small_sphere_in_water_um2_per_um3": {"400 to 700 nm": 9.6, "700 to 1350 nm": 3.6}, "mean_interband_ε2_from_800_to_2500_nm": 40}, "structure": {"cell": {"a": 13.409, "b": 6.274, "c": 6.225, "beta": 108.28}, "sites": [["Pt", "8f", 0.1177, 0.2447, 0.1069], ["Ge", "4e", 0, 0.9496, 0.25], ["Ge", "8f", 0.0876, 0.3796, 0.4685], ["Ge", "8f", 0.1961, 0.1247, 0.7708]], "relaxed_in": "r²SCAN", "starting_structure": "a calculated one from the Alexandria database"}, "ground_state": {"method": "r²SCAN", "program": "dft", "energy_above_hull_meV_per_atom": 113, "magnetic_order": "none"}, "notes_on_the_results": {"notes": ["The free electrons' plasma energy is 3.43 eV (4.2 at 10° from a, 3.5 at 28° from c and 2.2 along b). The plasmon is given for light polarised in the direction in which the crystal conducts best. That polarisation's ε₁ first rises through zero at 1.03 eV, but with an ε₂ of 43 that is too damped to count as a plasmon. The lowest zero that is sharp, or has little loss, is the plasmon at 18.14 eV.", "For light polarised in the direction in which the crystal conducts best, the ε₂ of the transitions between bands is already over 1 at 0.3 eV, the lowest energy that is looked at, so no onset is given. A clear window, in which it stays under 1 just above the plasmon, is looked for only where the plasmon lies under 5 eV.", "At 633 nm, depending on the polarisation, the reflectance runs from 55 to 63%, a contrast of 8 points.", "The absorption of a small sphere of it in water has no strong, clear peak between 0.5 and 5 eV, but rises to 50 μm² per μm³ by 5 eV. The sphere's plasmon needs ε₁ near −3.5 and a small ε₂.", "From 2.03 eV to 3.03 eV, ε₁ is negative for one polarisation and positive for another, and that is the widest of several such stretches. But to count as hyperbolic it has to be larger in size than ε₂ in both, and no such range is 0.05 eV wide. Within that stretch it comes nearest at 2.69 eV, where ε is −4.0 + 25i nearly perpendicular to the bc plane and 3.6 + 22i at 7° from c."]}, "run_times": {"this_property": ["r²SCAN single point with independent-particle optics (14 atoms, 245 k-points, 200 bands, k·p interpolation between the k-points): 78 s on 16 vCPUs (AMD EPYC)."]}}